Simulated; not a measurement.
{"formula": "Pu3I7Cl", "space_group": "P3m1", "property": "a calculation that gave no result", "of": {"calculation": "the phonons' Boltzmann equation", "settings": {"functional": "r2SCAN", "temperature": 300, "grain": 100}}, "method": {"name": "the phonons' Boltzmann equation, for the crystal as relaxed in r²SCAN+rVV10", "program": "dft"}, "notes": ["The remaining notes are on the crystal's structure and ground state.", "A partly filled 5f shell has several states in r²SCAN, and a calculation can end in one that is up to 0.1 eV per atom above the lowest, with another gap and another ranking of the magnetic orders. In our tests, r²SCAN's volumes for metals with moments on plutonium ran from 6% too small to 10% too large. In our tests, r²SCAN put plutonium's dihalides, Pu₂Cl₅ and Pu₂Br₅ 50 to 150 meV per atom below mixtures of the metal and the trihalide. That is doubtful, since a study of the phase diagram of Pu and PuCl₃ found no lower chloride (Los Alamos report LADC-5728).", "The ground state's moments on plutonium are the spins alone, without the orbital moments that spin–orbit coupling brings. The real moments on plutonium, and their order, may be quite different, and in many such metals they vanish.", "Without a U, r²SCAN+rVV10 can turn an insulating oxide or halide with moments into a metal.", "r²SCAN+rVV10 can give a metal moments that are too large, or that the real one lacks, and can choose the wrong order."], "caution": "The crystal's structure or ground state is in some doubt; see the notes after the results.", "structure": {"cell": {"a": 8.882, "c": 6.834}, "sites": [["Pu", "3d", 0.1701, 0.8299, 0], ["I", "1a", 0, 0, 0.2658], ["I", "3d", 0.4992, 0.5008, 0.2651], ["I", "3d", 0.8317, 0.1683, 0.7491], ["Cl", "1b", "1/3", "2/3", 0.8048]], "relaxed_in": "r²SCAN+rVV10", "starting_structure": "a calculated one from the Alexandria database"}, "ground_state": {"method": "r²SCAN+rVV10", "program": "dft", "energy_above_hull_meV_per_atom": 36, "magnetic_order": "ferromagnetic", "kind_of_order_is_decided_in_this_method": false}, "notes_on_the_results": {"notes": ["The conductivity isn't settled, since in 1 of the first 2 pairs of displaced supercells the electrons settled with other magnetic moments than the crystal's at rest. The supercells have other k-points and another smearing than the ground state, which can change a metal's moments too.", "The remaining notes are on the crystal's structure and ground state.", "The magnetic order is undecided, since an order that lay near or below parallel spins in rougher runs has no final run on this structure.", "A distortion to a lower symmetry strains the crystal by up to 0.3% and shifts atoms by up to 0.03 Å, which is averaged out in the structure that is given.", "The ground state's Fermi level lies less than 0.1 eV above a gap of about 0.5 eV, with 1 electron between them for every 11 atoms. DFT can miss strong correlation in the 5f bands of plutonium, so the real states at the Fermi level may be quite different."]}, "run_times": {"this_calculation": ["Drawing of randomly displaced supercells: 2 s on 4 vCPUs (Intel Xeon).", "r²SCAN+rVV10 single point, with its SCF unconverged, 4 runs (110 atoms, 2×2×2 k-mesh, spin-polarised): 1.8 to 5.3 h each on 32 vCPUs (Intel Xeon), summing to 13 h.", "r²SCAN+rVV10 single point, with its SCF unconverged, 2 runs (66 atoms, 12 k-points, spin-polarised): 5.0 to 5.6 h each on 16 vCPUs (Intel Xeon).", "r²SCAN+rVV10 single point, out of memory, 2 runs (110 atoms, 2×2×2 k-mesh, spin-polarised): 2 to 3 s each on 32 vCPUs (Intel Xeon).", "r²SCAN+rVV10 single point, 2 runs (66 atoms, 12 k-points, spin-polarised): 6.3 to 12 h each on 32 vCPUs (Intel Xeon).", "Together these used 1192 vCPU-hours."]}}